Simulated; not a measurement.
{"formula": "Na4Pb", "space_group": "I4/m", "property": "optical response and colour of a metal", "method": {"name": "r²SCAN", "program": "dft", "known_error": "In our tests on 21 metals, its reflectance near 633 nm missed the measured one by 4 percentage points in the median, but by 19 to 28 in copper, TiN and AuAl₂, and in an earlier test by 38 in VN."}, "notes": ["The spectrum is that of independent particles, without local fields or spin–orbit coupling. The free electrons' damping isn't calculated, but taken as 0.1 eV. The transitions between bands are smeared by 0.1 eV, and their lifetimes, which would smooth peaks and dips, are left out.", "A reflectance is a flat surface's at normal incidence, and the colour is that of its mirror reflection in daylight. They and ε are means over polarisations. The film is free-standing and has that mean ε, and the sunlight is AM1.5G. The sphere is far smaller than the wavelength, and a value for a range is a mean over photon energy. The dip is the lowest clear local minimum from 390 to 750 nm, and its place is only rough.", "The lowest plasmon is taken as the first energy at which ε₁ rises through zero with an ε₂ under 2, or under 5 if that zero is sharp. The strongest peak of energy loss can lie far higher."], "values": {"unscreened_plasma_energy_of_free_electrons_eV": 2.37, "least_unscreened_plasma_energy_over_polarisations_eV": 2.19, "polarisation_of_plasmon_and_onset": "along c", "lowest_plasmon_eV": 7.96, "interband_onset_eV": null, "reflectance_percent": {"450 nm": 53, "550 nm": 53, "633 nm": 54, "650 nm": 56}, "permittivity_at_633_nm": {"ε1": -2.8, "ε2": 11}, "dip_in_reflectance": {"wavelength_nm": 520, "reflectance_percent": 52}, "interband_ε2": {"0.5 eV": 8.4, "0.75 eV": 14, "1 eV": 28, "1.25 eV": 27, "1.5 eV": 27, "2 eV": 11, "3 eV": 9.5, "5 eV": 1.4}, "plasmonic_quality_−ε1/ε2_at_633_nm": 0.24, "colour_CIELAB": {"L*": 78, "a*": 1, "b*": -1, "C*": 1}, "sunlight_absorbed_by_an_opaque_piece_percent": 46, "daylight_through_a_10_nm_film_percent": 32, "width_of_hyperbolic_range_eV": 0.0, "absorption_of_a_small_sphere_in_water_um2_per_um3": {"400 to 700 nm": 23, "700 to 1350 nm": 5.3}, "mean_interband_ε2_from_800_to_2500_nm": 22}, "structure": {"cell": {"a": 7.497, "c": 5.304}, "sites": [["Na", "8h", 0.2189, 0.3833, 0], ["Pb", "2a", 0, 0, 0]], "relaxed_in": "r²SCAN", "starting_structure": "a calculated one from the Alexandria database"}, "ground_state": {"method": "r²SCAN", "program": "dft", "energy_above_hull_meV_per_atom": 18, "magnetic_order": "none"}, "notes_on_the_results": {"notes": ["The free electrons' plasma energy is 2.37 eV (2.2 across c and 2.7 along c). The plasmon is given for light polarised along c, where the crystal conducts best. That polarisation's ε₁ first rises through zero at 0.64 eV, but with an ε₂ of 9.6 that is too damped to count as a plasmon. The lowest zero that is sharp, or has little loss, is the plasmon at 7.96 eV. By axis, the lowest plasmons are: 7.91 eV (a zero at 0.38 eV is too damped) across c and 7.96 eV (a zero at 0.64 eV is too damped) along c.", "Up to 8 eV, the mean ε₂ of the transitions between bands has a local peak of 29 at 1.1 eV. For light polarised along c, the ε₂ of the transitions between bands is already over 1 at 0.3 eV, the lowest energy that is looked at, so no onset is given. A clear window, in which it stays under 1 just above the plasmon, is looked for only where the plasmon lies under 5 eV.", "At 633 nm, by axis, ε is −8.0 + 12i across c and 7.7 + 11i along c. Depending on the polarisation, it reflects 62% across c and 38% along c, a contrast of 24 points.", "Between 0.5 and 5 eV, a small sphere of it in water absorbs with its most prominent peak at 4.80 eV, where its cross-section for each volume is 238 μm² per μm³ and ε is −2.7 + 1.7i. The sphere's plasmon needs ε₁ near −3.5 and a small ε₂.", "From 1.45 eV to 2.24 eV, ε₁ is negative for one polarisation and positive for another, and that is the widest of several such stretches. But to count as hyperbolic it has to be larger in size than ε₂ in both, and no such range is 0.05 eV wide. Within that stretch it comes nearest at 1.96 eV, where ε is −8.0 + 12i across c and 7.7 + 11i along c."]}, "run_times": {"this_property": ["r²SCAN single point with independent-particle optics (5 atoms, 384 k-points, 96-point k-mesh for the optics, 67 bands, k·p interpolation between the k-points): 43 s on 4 vCPUs (Intel Xeon)."]}}